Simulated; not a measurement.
{"formula": "Sr2Rh4PdSn3", "space_group": "P-4m2", "property": "Mössbauer parameters", "of": {"nucleus": "119Sn"}, "method": {"name": "r²SCAN", "program": "dft", "known_error": "In our tests its isomer shifts missed 27 measured ones by 0.12 mm/s on average, and its splittings were typically a quarter off, and too large for tin(II)."}, "notes": ["The parameters are for atoms at rest. Velocities are for the γ ray of 23.87 keV. The splitting has the sign of eQVzz, for the excited level's tabulated quadrupole moment Q of −132 mb (Stone, IAEA, INDC(NDS)-0833, 2021). A site's number counts its element's sites in the structure's order.", "The isomer shift is against CaSnO₃ or SnO₂, from the density at the nucleus by a straight line that is fitted to the measured shifts of 27 sites. How well it ranks similar crystals hasn't been tested.", "Spin–orbit coupling is left out, which can move the gradients at and beside Sn. In our tests it moved some heavy elements' by next to nothing, and Bi's in Bi₂Se₃ by over half."], "values": {"sites": {"Sn1": {"isomer_shift_mm_per_s": 1.84, "quadrupole_splitting_mm_per_s": 0.5, "Vzz_1e21_V_per_m2": -6.04, "asymmetry": 0, "Vzz_axis": "along c"}, "Sn2": {"isomer_shift_mm_per_s": 1.71, "quadrupole_splitting_mm_per_s": 0.75, "Vzz_1e21_V_per_m2": -9.06, "asymmetry": 0.03, "Vzz_axis": "along c (towards a neighbouring Rh)"}}, "mean_isomer_shift_mm_per_s": 1.75}, "structure": {"cell": {"a": 4.424, "c": 10.941}, "sites": [["Sr", "2g", 0, 0.5, 0.2546], ["Rh", "1a", 0, 0, 0], ["Rh", "1b", 0.5, 0.5, 0], ["Rh", "2g", 0, 0.5, 0.6336], ["Pd", "1c", 0.5, 0.5, 0.5], ["Sn", "1d", 0, 0, 0.5], ["Sn", "2g", 0, 0.5, 0.8728]], "relaxed_in": "r²SCAN", "starting_structure": "a calculated one from the Alexandria database"}, "ground_state": {"method": "r²SCAN", "program": "dft", "energy_above_hull_meV_per_atom": 45, "magnetic_order": "none"}, "notes_on_the_results": {"notes": ["By Löwdin's projections, Sn1's valence shell holds 1.35 s and 2.59 p electrons, of which the p orbital along the axis of Vzz holds 0.91 electrons, and the two across it 0.84 each on average; Sn2's valence shell holds 1.30 s and 2.74 p electrons, of which the p orbital along the axis of Vzz holds 0.96 electrons, and the two across it 0.89 each on average. These counts move charge from anions to cations, so they compare only between sites with like neighbours, and to about 0.03 electron. In our tests an imbalance of under 0.2 electron followed the gradient poorly. In a few test crystals an s electron was worth about +3.6 mm/s of shift, and a p electron −0.4."]}, "run_times": {"this_property": ["r²SCAN single point with electric field gradients (10 atoms, 1,960 k-points): 35 s on 16 vCPUs (AMD EPYC).", "r²SCAN single point with electric field gradients (10 atoms, 800 k-points): 67 s on 4 vCPUs (AMD EPYC).", "r²SCAN single point (10 atoms, 384 k-points): 48 s on 4 vCPUs (AMD EPYC).", "Together these used 17 vCPU-minutes."]}}